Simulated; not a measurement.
{"formula": "RhIn2Sn", "space_group": "Cmcm", "property": "electric field gradients and quadrupole couplings", "method": {"name": "r²SCAN", "program": "dft", "known_error": "In our tests on 74 crystals, 83 quadrupole couplings of various elements lay typically 10% from the measured ones, and within 25% four times in five, though small ones can be far off."}, "notes": ["The gradients are for atoms at rest. Vzz is the tensor's principal value of largest size. A coupling is the size of eQVzz/h, for the isotope's tabulated quadrupole moment Q (Stone, IAEA, INDC(NDS)-0833, 2021).", "Spin–orbit coupling is left out, which can move the gradients at and beside In and Sn. In our tests it moved some heavy elements' by next to nothing, and Bi's in Bi₂Se₃ by over half.", "The remaining notes are on the crystal's structure and ground state.", "r²SCAN puts grey tin, the reference for Sn, about 0.1 eV per atom too far below white tin, the metal (against the real difference in Mehl et al., arXiv:2010.07168). So a metal's formation energy can be about 0.1 eV too high for each Sn atom, as our fit to measured intermetallics also finds, with a wide scatter. That changes its energy above the hull only where elemental Sn is a competing phase."], "caution": "Some of these results are doubtful; see the notes after them.", "structure": {"cell": {"a": 3.959, "b": 9.483, "c": 8.964}, "sites": [["Rh", "4c", 0, 0.2215, 0.25], ["In", "8f", 0, 0.3579, 0.5483], ["Sn", "4c", 0, 0.9293, 0.25]], "relaxed_in": "r²SCAN", "starting_structure": "a calculated one from the Alexandria database"}, "values": {"sites": {"Rh": {"Vzz_1e21_V_per_m2": -2.53, "asymmetry": 0.66}, "In": {"Vzz_1e21_V_per_m2": -3.41, "asymmetry": 0.19, "Vzz_axis": "at 49° to its shortest bond (to Rh)", "isotope": "115In", "quadrupole_coupling_size_MHz": 63.6, "highest_NQR_line_MHz": 10.6}, "Sn": {"Vzz_1e21_V_per_m2": 23.6, "asymmetry": 0.62}}}, "ground_state": {"method": "r²SCAN", "program": "dft", "energy_above_hull_meV_per_atom": 118, "magnetic_order": "none"}, "notes_on_the_results": {"notes": ["By Löwdin's projections, In's p orbital along the axis of Vzz holds 0.71 electrons, and the two across it 0.67 each on average. These counts move charge from anions to cations, so they compare only between sites with like neighbours, and to about 0.03 electron. In our tests an imbalance of under 0.2 electron followed the gradient poorly.", "At Rh and Sn, a coarser mesh of k-points may change the gradient by up to a quarter, or by 0.04 × 10²¹ V/m² where it is small."]}, "run_times": {"this_property": ["r²SCAN single point with electric field gradients, 2 runs (8 atoms): 15 s (1,176 k-points) and 29 s (2,520 k-points) on 16 vCPUs (Intel Xeon).", "r²SCAN single point (8 atoms, 640 k-points): 66 s on 4 vCPUs (Intel Xeon).", "Together these used 16 vCPU-minutes."]}}